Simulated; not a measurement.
{"formula": "ZrSnSe4", "space_group": "Cmc2_1", "property": "electric field gradients and quadrupole couplings", "method": {"name": "r²SCAN+rVV10", "program": "dft", "known_error": "In our tests on 74 crystals, 83 quadrupole couplings of various elements lay typically 10% from the measured ones, and within 25% four times in five, though small ones can be far off."}, "notes": ["The gradients are for atoms at rest. Vzz is the tensor's principal value of largest size. A coupling is the size of eQVzz/h, for the isotope's tabulated quadrupole moment Q (Stone, IAEA, INDC(NDS)-0833, 2021). A site's number counts its element's sites in the structure's order.", "Spin–orbit coupling is left out, which can move the gradients at and beside Sn. In our tests it moved some heavy elements' by next to nothing, and Bi's in Bi₂Se₃ by over half."], "caution": "The crystal's structure or ground state is in some doubt; see the notes after the results.", "values": {"sites": {"Zr": {"Vzz_1e21_V_per_m2": -2.29, "asymmetry": 0.61, "Vzz_axis": "towards a neighbouring Sn", "isotope": "91Zr", "quadrupole_coupling_size_MHz": 9.73, "highest_NQR_line_MHz": 2.75}, "Sn": {"Vzz_1e21_V_per_m2": -22.1, "asymmetry": 0.26}, "Se1": {"Vzz_1e21_V_per_m2": -15.6, "asymmetry": 0.19}, "Se2": {"Vzz_1e21_V_per_m2": 12.5, "asymmetry": 0.35}, "Se3": {"Vzz_1e21_V_per_m2": 44.5, "asymmetry": 0.09}, "Se4": {"Vzz_1e21_V_per_m2": 51.7, "asymmetry": 0.04}}}, "structure": {"cell": {"a": 3.811, "b": 15.375, "c": 10.879}, "sites": [["Zr", "4a", 0, 0.1478, 0], ["Sn", "4a", 0, 0.2817, 0.2004], ["Se", "4a", 0, 0.1058, 0.7437], ["Se", "4a", 0, 0.2304, 0.4333], ["Se", "4a", 0, 0.4049, 0.6703], ["Se", "4a", 0, 0.4818, 0.4831]], "relaxed_in": "r²SCAN+rVV10", "starting_structure": "a calculated one from the Alexandria database"}, "ground_state": {"method": "r²SCAN+rVV10", "program": "dft", "energy_above_hull_meV_per_atom": 49, "magnetic_order": "none"}, "notes_on_the_results": {"notes": ["The remaining notes are on the crystal's structure and ground state.", "At its size, the gap in r²SCAN+rVV10 is typically 20 to 40% too narrow, by our tests, and can be under half the real one."]}, "run_times": {"this_property": ["r²SCAN+rVV10 single point with electric field gradients (12 atoms, 120 k-points): 47 s on 4 vCPUs (Intel Xeon)."]}}